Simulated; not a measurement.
{"material": "A free film of polar orthorhombic (Pca2₁) HfO2 with (010) faces, 6 layers of cations thick, at +3% biaxial strain, bare", "series": ["A free film of polar orthorhombic (Pca2₁) HfO2 with (010) faces, 6 layers of cations thick, bare. What changes is the strain.", "A free film of HfO2 with faces that come from the fluorite cube's {100}, 6 layers of cations thick, at +3% biaxial strain, bare. What changes is the phase and its face.", "A free film of a compound in the phase polar orthorhombic (Pca2₁) with (010) faces, 6 layers of cations thick, at +3% biaxial strain, bare. What changes is the compound."], "method": "Plane-wave PAW DFT in VASP 6.6.1, with static nuclei and a 600 eV cutoff, on a neutral periodic film of Hf12O24 with 14 Å of vacuum and a dipole correction. It was cut from the crystal's r²SCAN+rVV10 structure (indexed on a cell of 5.225, 5.015 and 5.038 Å at 90.0°, 90.0° and 90.0°), with a face of 5.189 × 5.381 Å at 90.0°. Energies are on a 2×2 k-mesh that is shifted off Γ. Levels are on a 2×2 one with Γ, which can miss a band's edge, and so are HSE06's energies, as differences from r²SCAN+rVV10's. One-shot HSE06 is HSE06's energy and levels on r²SCAN+rVV10's orbitals, without self-consistency. There is no vibrational energy, substrate or electrode. The learned potential PET-MAD, with an electrostatic term of ours, relaxed 325 arrangements of a face on 2 cuts of the crystal, with the inside held, and then 52 whole films. It also relaxed 46 starts made from the forms that like films take at another thickness or strain, in a smaller cell or in a like compound. With steps from PET-MAD, r²SCAN+rVV10 relaxed 5 structures, and this is the lowest that keeps the phase. The others ended +0.13, -0.66, -0.84 and -0.89 eV from it. No larger cell was searched, and no other phase unless this film or a like one fell into it. Every atom was free, with no symmetry. The other functionals' values are single points on that structure and on its crystal's. By our own marks, a film keeps its phase if at most a twentieth of its middle layers' bonds break, as few are new, and as vectors they lie within 0.35 Å of the crystal's on average. A bond that moves by over 1.2 Å counts as broken.", "known_errors": ["r²SCAN+rVV10's bare surface energies, as means over Wulff shapes, against 17 measured on oxides, nearly all by calorimetry on powders: 28% off on average (our mark is 25%), and 7 are too large in size; the changes between them are 79% off (mark 50%), and 37 of 49 go the right way. This missed our marks. The measurements disagree too: monoclinic ZrO2 has 3.45 J/m² by its heat of solution (Radha et al., 2009), and 1.93 by that of adsorbing water (Drazin and Castro, 2015).", "r²SCAN+rVV10's shifts of the outer atoms, against 18 from diffraction on TiO2, Al2O3, MgO and ZnO: 64% off on average (our mark is 40%), and 12 are too large in size; 16 of 18 have the right sign. This missed our marks.", "The crystals' ionisation energies in HSE06, one-shot or self-consistent, against 9 from photoemission on oxides and GaN: 7% off on average (our mark is 10%), and 3 are too large in size; the changes between them are 71% off (mark 50%), and 24 of 27 go the right way. This missed our marks.", "A search with twice the effort, from another seed, found a lower form, by over 0.02 J/m², in 0 of 40 bare films that keep their phase. The largest gain was 0.00 J/m², or 0% of their mean surface energy.", "The records give the forms so found, but a film with no such start may have missed as much.", "In PBEsol, Quantum ESPRESSO's energies for each area differ from VASP's by 1.1% on average, in 82 of our bare films.", "On average over the 348 of our bare HfO2 films that had both, one-shot HSE06 differs from self-consistent HSE06 by 0.3% in the energy for each area, +0.05 eV (+0.6%) in the ionisation energy and +0.13 eV (+2.5%) in the gap.", "Another code, our DFT code, with its own PAW files, puts the polar, antipolar and tetragonal crystals' r²SCAN+rVV10 energies over the monoclinic's within 2.1 meV per cation of VASP's, and within 3.5%."], "doubts": ["Some of these results are doubtful; see the notes after them."], "thickness_at_the_crystal's_density_nm": 1.47, "r²SCAN+rVV10_phase": "Of the 40 bonds that its middle has as cut, it has broken 0, and it has made 0 new. As vectors they lie 0.09 Å from the crystal's. The coordination there is 6.7. So it keeps its phase. It is only metastable, as another film that was found lies 0.89 eV a cell (74 meV per cation) lower in r²SCAN+rVV10, at the same lattice. Of the 40 bonds that that one's middle has as cut, it has broken 18, and it has made 6 new. As vectors they lie 0.99 Å from the crystal's. The coordination there is 5.9. So it has left its phase, as it was cut. Of the compound's crystals that we calculated, each turned and strained to fit, the nearest to its middle is tetragonal (P4₂/nmc), with the atoms a root-mean-square 0.32 Å off, and the next is polar orthorhombic (Pmn2₁), at 0.39 Å. That is no close fit.", "energies": {"about": "The film's energy over that of its crystal under the same strain, for the area of its two faces, so it's their mean.", "surface_energy_J_per_m2": {"r²SCAN+rVV10": 2.155, "r²SCAN": 1.922, "PBEsol": 1.75, "LDA": 1.948, "one-shot HSE06": 1.789, "HSE06": 1.784, "spread_as_percent_of_the_main_value": 19}, "the_compound's_usual_phase": "monoclinic (P2₁/c)", "the_film's_energy_over_that_phase's_crystal_meV_per_cation": {"r²SCAN+rVV10": 743.6, "r²SCAN": 678.7, "PBEsol": 637.8, "LDA": 724.9, "one-shot HSE06": 655.7, "HSE06": 654.9}, "its_own_crystal's_part_of_that_meV_per_cation": {"r²SCAN+rVV10": 117.7, "r²SCAN": 120.4, "PBEsol": 129.5, "LDA": 159.2, "one-shot HSE06": 135.9, "HSE06": 136.6}}, "r²SCAN+rVV10_stress": {"about": "The film's stress beyond its crystal's, as the mean of its two faces. It's positive where a face would shrink, and x is along the cell's first axis.", "surface_stress_N_per_m": {"xx": -2.46, "yy": 1.73, "xy": 0.0}, "the_crystal's_own_GPa": {"xx": 11.66, "yy": 9.88, "xy": 0.0}}, "r²SCAN+rVV10_polarisation": {"cations'_mean_shift_against_the_anions_along_x_y_and_the_normal_A": {"in_the_crystal": [-0.253, 0.0, 0.0], "in_the_film's_middle": [-0.282, 0.0, 0.0]}, "about_that_shift": "The film's is the crystal's, plus the mean change in each middle cation's offset from the centre of the 8 anions that are its nearest in the unstrained crystal.", "that_shift_in_the_middle_along_the_crystal's_as_percent_of_it": 112}, "levels_eV": {"the_top's_vacuum_over_the_bottom's": {"r²SCAN+rVV10": 0.0, "r²SCAN": 0.0, "PBEsol": 0.0, "LDA": 0.0, "HSE06": 0.0}, "about_the_edges": "Against the vacuum beside each face. The film's own edges are its last filled and first empty levels, wherever in the film they lie. The crystal's edges are those of the bulk, placed by the mean potential at the middle layers' cations, so they leave out surface states and confinement.", "the_film's_own_edges": {"r²SCAN+rVV10": {"top": {"ionisation_energy": 7.45, "electron_affinity": 3.29}, "bottom": {"ionisation_energy": 7.45, "electron_affinity": 3.29}, "gap": 4.16}, "one-shot HSE06": {"top": {"ionisation_energy": 8.19, "electron_affinity": 2.85}, "bottom": {"ionisation_energy": 8.19, "electron_affinity": 2.85}, "gap": 5.34}, "HSE06": {"top": {"ionisation_energy": 8.16, "electron_affinity": 2.94}, "bottom": {"ionisation_energy": 8.16, "electron_affinity": 2.94}, "gap": 5.22}}, "the_crystal's_edges": {"r²SCAN+rVV10": {"top": {"ionisation_energy": 8.04, "electron_affinity": 3.22}, "bottom": {"ionisation_energy": 8.04, "electron_affinity": 3.22}, "gap": 4.82}, "one-shot HSE06": {"top": {"ionisation_energy": 8.76, "electron_affinity": 2.7}, "bottom": {"ionisation_energy": 8.76, "electron_affinity": 2.7}, "gap": 6.06}, "HSE06": {"top": {"ionisation_energy": 8.78, "electron_affinity": 2.82}, "bottom": {"ionisation_energy": 8.77, "electron_affinity": 2.82}, "gap": 5.96}}}, "r²SCAN+rVV10_structure": {"about": "Coordinations are Hoppe's effective ones, with their weighted bond lengths. An anion's charge is Bader's, with its hydrogens'. A face's anions are those down to 1.2 Å under its outer layer of cations.", "space_group_within_0.05_A": "Pca2_1", "its_cut_leaves_two_like_faces": true, "the_crystal": {"coordination": 6.6, "bond_A": 2.143, "bader_charge_e": 2.67, "anions": ["4 O on 3 cations at 2.11 Å, -1.32 e", "4 O on 4 cations at 2.21 Å, -1.34 e"]}, "layers_of_cations_from_the_top": {"coordination": [5.1, 6.8, 6.7, 6.7, 6.8, 5.1], "bond_A": [2.075, 2.151, 2.154, 2.154, 2.151, 2.075], "bader_charge_e": [2.57, 2.65, 2.67, 2.67, 2.65, 2.57]}, "spacings_between_them_A": [2.171, 2.646, 2.249, 2.646, 2.171], "their_changes_from_the_crystal's_percent": [-5.0, 0.6, -1.6, 0.6, -5.0], "each_face's_anions_and_any_foreign_ones_inside": {"top": ["2 O on 2 cations at 1.97 Å, -1.21 e", "2 O on 4 cations at 2.25 Å, -1.37 e"], "bottom": ["2 O on 2 cations at 1.97 Å, -1.21 e", "2 O on 4 cations at 2.25 Å, -1.37 e"]}, "cell_A": [[5.189, 0.0, 0.0], [0.0, 5.381, 0.0], [0.0, 0.0, 27.9]], "fractional_positions": {"O": "0.9125 0.6746 0.7490; 0.4125 0.8308 0.7490; 0.9799 0.2289 0.6858; 0.4799 0.2765 0.6858; 0.9953 0.7566 0.6626; 0.4953 0.7489 0.6626; 0.1108 0.3722 0.6011; 0.6108 0.1332 0.6011; 0.1196 0.8767 0.5738; 0.6196 0.6286 0.5738; 0.4910 0.2712 0.5077; 0.9910 0.2341 0.5076; 0.9910 0.7341 0.4924; 0.4910 0.7712 0.4923; 0.6196 0.1286 0.4262; 0.1196 0.3767 0.4262; 0.1108 0.8722 0.3989; 0.6108 0.6331 0.3989; 0.9953 0.2565 0.3374; 0.4953 0.2488 0.3374; 0.4799 0.7765 0.3142; 0.9799 0.7289 0.3142; 0.4124 0.3308 0.2510; 0.9125 0.1745 0.2510", "Hf": "0.7260 0.9307 0.7130; 0.2260 0.5747 0.7130; 0.2405 0.0509 0.6352; 0.7405 0.4546 0.6352; 0.2487 0.5438 0.5403; 0.7487 0.9616 0.5403; 0.7487 0.4615 0.4597; 0.2487 0.0438 0.4597; 0.7405 0.9545 0.3648; 0.2405 0.5509 0.3648; 0.2260 0.0747 0.2870; 0.7260 0.4306 0.2870"}}, "notes_on_the_results": {"doubts": ["Any faces with which it leaves its phase are passed over, so its faces needn't be those that it has at other thicknesses.", "No barrier towards the lower film was calculated, so this one may only rest on a shoulder on the way there."]}, "run_times": ["a crystal's r²SCAN+rVV10 relaxation in VASP, with steps from PET-MAD, 6 runs (12 atoms): 264 to 519 s each on 8 vCPUs (AMD EPYC).", "a crystal's r²SCAN+rVV10 relaxation in VASP, with steps from PET-MAD, 4 runs (12 to 24 atoms): 257 to 482 s each on 16 vCPUs (AMD EPYC, Intel Xeon).", "a search of the faces with the learned potential PET-MAD, 3 runs (36 atoms): 134 to 353 s each on 16 vCPUs (AMD EPYC, Intel Xeon).", "a film's r²SCAN+rVV10 relaxation in VASP, with steps from PET-MAD, 5 runs (36 atoms): 481 to 705 s each on 16 vCPUs (AMD EPYC, Intel Xeon).", "relaxations with the learned potential PET-MAD, 8 runs (36 atoms): 29 to 99 s each on 8 vCPUs (AMD EPYC, Intel Xeon).", "a film's single points in VASP, in r²SCAN+rVV10, r²SCAN, PBEsol and the LDA, with Bader's charges by critic2 (36 atoms): 596 s on 16 vCPUs (AMD EPYC).", "a film's one-shot HSE06 single point in VASP, after one in r²SCAN+rVV10 (36 atoms): 274 s on 16 vCPUs (Intel Xeon).", "a film's HSE06 single point in VASP, after one in r²SCAN+rVV10 (36 atoms): 1,078 s on 32 vCPUs (Intel Xeon).", "a crystal's single points in VASP, in r²SCAN+rVV10, r²SCAN, PBEsol and the LDA, with Bader's charges by critic2, 3 runs (12 atoms): 143 to 257 s each on 8 vCPUs (AMD EPYC).", "a crystal's one-shot HSE06 single point in VASP, after one in r²SCAN+rVV10, 4 runs (12 atoms): 107 to 157 s each on 8 vCPUs (AMD EPYC).", "a crystal's HSE06 single point in VASP, after one in r²SCAN+rVV10, 2 runs (12 atoms): 361 to 573 s each on 16 vCPUs (AMD EPYC).", "a crystal's HSE06 single point in VASP, after one in r²SCAN+rVV10, 2 runs (12 atoms): 583 to 599 s each on 32 vCPUs (AMD EPYC).", "a crystal's single points in VASP, in r²SCAN+rVV10, r²SCAN, PBEsol and the LDA, with Bader's charges by critic2 (12 atoms): 176 s on 16 vCPUs (AMD EPYC)."]}